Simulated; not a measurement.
{"formula": "AcRh3Sn2", "space_group": "P6/mmm", "property": "optical response and colour of a metal", "method": {"name": "r²SCAN", "program": "dft", "known_error": "In our tests on 21 metals, its reflectance near 633 nm missed the measured one by 4 percentage points in the median, but by 19 to 28 in copper, TiN and AuAl₂, and in an earlier test by 38 in VN."}, "notes": ["The spectrum is that of independent particles, without local fields or spin–orbit coupling. The free electrons' damping isn't calculated, but taken as 0.1 eV. The transitions between bands are smeared by 0.1 eV, and their lifetimes, which would smooth peaks and dips, are left out.", "A reflectance is a flat surface's at normal incidence, and the colour is that of its mirror reflection in daylight. They and ε are means over polarisations. The film is free-standing and has that mean ε, and the sunlight is AM1.5G. The sphere is far smaller than the wavelength, and a value for a range is a mean over photon energy. The dip is the lowest clear local minimum from 390 to 750 nm, and its place is only rough.", "The lowest plasmon is taken as the first energy at which ε₁ rises through zero with an ε₂ under 2, or under 5 if that zero is sharp. The strongest peak of energy loss can lie far higher. Over 8 eV ε₁ often grazes zero, so the plasmon can be many eV wide, and another zero could have counted. Its energy hasn't been tested against measurement."], "structure": {"cell": {"a": 5.945, "c": 4.049}, "sites": [["Ac", "1a", 0, 0, 0], ["Rh", "3g", 0.5, 0, 0.5], ["Sn", "2c", "1/3", "2/3", 0]], "relaxed_in": "r²SCAN", "starting_structure": "a calculated one from the Alexandria database"}, "values": {"unscreened_plasma_energy_of_free_electrons_eV": 4.24, "least_unscreened_plasma_energy_over_polarisations_eV": 2.47, "polarisation_of_plasmon_and_onset": "along c", "lowest_plasmon_eV": 12.51, "interband_onset_eV": null, "reflectance_percent": {"450 nm": 45, "550 nm": 52, "633 nm": 66, "650 nm": 65}, "permittivity_at_633_nm": {"ε1": -6.2, "ε2": 19}, "dip_in_reflectance": {"wavelength_nm": 500, "reflectance_percent": 40}, "interband_ε2": {"0.5 eV": 56, "0.75 eV": 35, "1 eV": 28, "1.25 eV": 21, "1.5 eV": 20, "2 eV": 17, "3 eV": 9.4, "5 eV": 8.1}, "plasmonic_quality_−ε1/ε2_at_633_nm": 0.32, "colour_CIELAB": {"L*": 78, "a*": 11, "b*": 10, "C*": 15}, "sunlight_absorbed_by_an_opaque_piece_percent": 43, "daylight_through_a_10_nm_film_percent": 36, "width_of_hyperbolic_range_eV": 0.0, "absorption_of_a_small_sphere_in_water_um2_per_um3": {"400 to 700 nm": 20, "700 to 1350 nm": 4.6}, "mean_interband_ε2_from_800_to_2500_nm": 30}, "ground_state": {"method": "r²SCAN", "program": "dft", "energy_above_hull_meV_per_atom": 0, "magnetic_order": "none"}, "notes_on_the_results": {"notes": ["The free electrons' plasma energy is 4.24 eV (2.5 across c and 6.5 along c). The plasmon is given for light polarised along c, where the crystal conducts best. That polarisation's ε₁ first rises through zero at 3.66 eV, but with an ε₂ of 7.8 that is too damped to count as a plasmon. The lowest zero that is sharp, or has little loss, is the plasmon at 12.51 eV.", "Up to 8 eV, the mean ε₂ of the transitions between bands has a local peak of 12 at 2.7 eV. For light polarised along c, the ε₂ of the transitions between bands is already over 1 at 0.3 eV, the lowest energy that is looked at, so no onset is given. A clear window, in which it stays under 1 just above the plasmon, is looked for only where the plasmon lies under 5 eV.", "At 633 nm, by axis, ε is −2.0 + 25i across c and −15 + 7.6i along c. Depending on the polarisation, it reflects 59% across c and 80% along c, a contrast of 21 points.", "Between 0.5 and 5 eV, a small sphere of it in water absorbs with its most prominent peak at 2.31 eV, where its cross-section for each volume is 27 μm² per μm³ and ε is −3.7 + 6.8i for the polarisation that absorbs most. By 5 eV that cross-section has risen further, to 48. The sphere's plasmon needs ε₁ near −3.5 and a small ε₂.", "From 4.34 eV to 6.00 eV, ε₁ is negative for one polarisation and positive for another, and that is the widest of several such stretches. But to count as hyperbolic it has to be larger in size than ε₂ in both, and no such range is 0.05 eV wide. Within that stretch it comes nearest at 5.72 eV, where ε is 1.8 + 7.9i across c and −1.6 + 6.7i along c."]}, "run_times": {"this_property": ["r²SCAN single point with independent-particle optics (6 atoms, 704 k-points, 63 empty bands, k·p interpolation between the k-points): 52 min on 4 vCPUs (Intel Xeon)."]}}